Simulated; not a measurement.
{"formula": "BaLa2In2S7", "space_group": "Pbam", "property": "relaxed structure and ground state", "method": {"name": "rev-vdW-DF2", "program": "VASP 6.6.1", "in_general": "The crystal is relaxed with density functional theory in VASP, a plane-wave PAW code, using rev-vdW-DF2, a nonlocal van der Waals functional, with spin. DFT starts from a learned potential's guess (PET-MAD or PET-OMat) where that lies near the starting structure, and from the starting structure too where the guess goes far. A few collinear magnetic orders are tried wherever a moment survives, and the relaxation keeps the starting symmetry unless such an order lowers it. All this is at 0 K, for perfectly ordered crystals, without zero-point energy, spin–orbit coupling or a Hubbard U. VASP gives the energies, forces and stresses, and our own optimiser moves the atoms and the cell, with the stress corrected for the finite cutoff."}, "values": {"volume_Å3_per_atom": 24.34, "density_g_per_cm3": 4.94, "formation_energy_eV_per_atom": -1.655, "band_gap_eV": 1.18, "least_direct_gap_eV": 1.18, "magnetic_order": "none"}, "structure": {"cell": {"a": 11.587, "b": 12.385, "c": 4.071}, "sites": [["Ba", "2a", 0, 0, 0], ["La", "4g", 0.1203, 0.3557, 0], ["In", "4h", 0.2094, 0.6227, 0.5], ["S", "2d", 0, 0.5, 0.5], ["S", "4g", 0.1391, 0.7191, 0], ["S", "4h", 0.0824, 0.1946, 0.5], ["S", "4h", 0.2119, 0.9359, 0.5]], "relaxed_in": "rev-vdW-DF2", "starting_structure": "a calculated one from the Open Quantum Materials Database", "before_relaxation": {"space_group": "Pbam", "cell": {"a": 11.69, "b": 12.489, "c": 4.09}, "sites": [["Ba", "2a", 0, 0, 0], ["La", "4g", 0.1188, 0.3562, 0], ["In", "4h", 0.2098, 0.622, 0.5], ["S", "2d", 0, 0.5, 0.5], ["S", "4g", 0.1402, 0.7166, 0], ["S", "4h", 0.0841, 0.1959, 0.5], ["S", "4h", 0.2139, 0.9366, 0.5]]}}, "notes_on_the_results": {"notes": ["Relaxed BaLa₂In₂S₇: space group Pbam, 24 atoms in the primitive cell, 24.34 Å³ per atom, 4.94 g/cm³", "Neighbours: Ba has 10 S (4 at 3.29, 4 at 3.30 and 2 at 3.83 Å). La has 8 S at 2.88 to 3.26 Å. In has 5 S at 2.49 to 2.86 Å. S1 has 2 In at 2.86 Å and 4 La at 3.05 Å. S2 has 2 In at 2.50 Å (109° apart), 2 La at 3.15 and 3.26 Å and 1 Ba at 3.83 Å. S3 and S4 have 1 In at 2.49 to 2.57 Å, 2 La at 2.88 to 2.99 Å and 2 Ba at 3.29 to 3.30 Å.", "Formation energy: −1.655 eV per atom, from bcc Ba (space group Im-3m), double hcp La (space group P6_3/mmc), tetragonal In (space group I4/mmm) and orthorhombic S₈ (space group Fddd).", "Magnetism: no moments survive from a start with parallel spins.", "Band gap (rev-vdW-DF2): 1.18 eV, direct, at Γ."]}, "run_times": {"this_calculation": ["The learned potential PET-MAD, first guess at the structure, which DFT may not use (24 atoms): 12 s on 4 vCPUs (AMD EPYC).", "VASP, rev-vdW-DF2 single point, 2 runs (24 atoms): 7.0 min (40 k-points) and 8.8 min (12 k-points, spin-polarised, light settings) on 32 vCPUs (AMD EPYC).", "The learned potential PET-OMat, finite-difference Hessian to precondition DFT's relaxation (24 atoms): 9 s on 4 vCPUs (Intel Xeon).", "VASP, rev-vdW-DF2 relaxation (24 atoms, 12 k-points, 4 steps): 8.6 min on 32 vCPUs (AMD EPYC).", "VASP, rev-vdW-DF2 single point with band energies (24 atoms, 20 k-points, bands at 58 k-points): 11 min on 32 vCPUs (AMD EPYC).", "Together these used 19 vCPU-hours."]}}